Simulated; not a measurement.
{"formula": "Sr4Se3S", "space_group": "R-3m", "property": "point defect", "of": {"defect": "F on S's site"}, "method": {"name": "HSE06 supercell at one k-point, with the atoms held where r²SCAN+rVV10 left them after a search in PBEsol, and corrected for its size", "program": "VASP 6.6.1, with our DFT code for the band gap and the permittivities, and pydefect 0.10.1 for the correction"}, "notes": ["Charges from +1 to −1 were calculated, in a supercell of 56 atoms whose images lie 11.6 Å apart. There, at one mean-value k-point, away from Γ, VASP relaxed twelve defect structures with PBEsol, and then, with r²SCAN+rVV10, the best at each charge that the defect held. A relaxation stops, often at its first step in the second functional, once it is predicted to gain under 4 meV more in the first or 8 meV in the second, and that gain is counted. One that runs out of steps may have up to 50 meV left. The size correction (after Kumagai and Oba) uses a static permittivity of 10.2.", "Only the nearest neighbours are listed, so longer bonds may be left out.", "The remaining notes are on the crystal's structure and ground state.", "The gap in r²SCAN+rVV10 is typically 20 to 30% too narrow, by our tests."], "caution": "Some of these results are doubtful; see the notes after them.", "structure": {"cell": {"a": 4.373, "c": 42.869}, "sites": [["Sr", "6c", 0, 0, 0.127], ["Sr", "6c", 0, 0, 0.3757], ["Se", "3a", 0, 0, 0], ["Se", "6c", 0, 0, 0.2486], ["S", "3b", 0, 0, 0.5]], "relaxed_in": "r²SCAN+rVV10", "starting_structure": "a calculated one from the Materials Project"}, "values": {"host_band_gap_eV": 3.09, "stable_charges": [1, 0], "transition_levels": [{"charges": "+1/0", "above_valence_band_eV": null, "below_conduction_band_eV": null}]}, "ground_state": {"method": "r²SCAN+rVV10", "program": "our DFT code", "energy_above_hull_meV_per_atom": 4, "magnetic_order": "none"}, "notes_on_the_results": {"notes": ["VASP then ran HSE06 on three of the defect's structures and on the perfect cell, with the atoms held. Those are the states that were stable in r²SCAN or might become so, and the hybrid hasn't tested any other charge. The valence-band top is the perfect cell's highest level, moved by r²SCAN's step from its k-point to the true top, and the gap of 3.1 eV is HSE06's by our DFT code.", "A carrier that is widely spread in r²SCAN isn't shown to be localised in the hybrid. In so small a cell its exchange with itself and the size correction then make its level too deep, so that isn't settled.", "As the Fermi level rises through the gap, the defect's charge goes from +1 to 0. (+1/0) isn't settled, and came out 2.89 eV above the valence-band top and 0.21 eV below the conduction-band bottom. No negative state was found to be stable in the gap (though the crossing (0/−1) lies only 0.38 eV inside the conduction band).", "Counting from the valence-band top, the study from r²SCAN+rVV10's energies, in the same gap, has (+1/0) not settled.", "At a charge of +1, it has 3 Sr at 2.54 to 2.62 Å, where S had 6 Sr at 3.04 Å (of which 3 Sr are now 3.76 to 3.85 Å away), and lies 0.8 Å off the site. At a charge of 0, with one unpaired electron and 69% of the atoms' spin on three Sr and one F, it has 3 Sr at 2.41 to 2.44 Å, where S had 6 Sr at 3.04 Å (of which 3 Sr are now 4.06 to 4.13 Å away), and lies 1.4 Å off the site.", "At a charge of 0 the structure wasn't relaxed in the hybrid, and may spread the electron too far in so polar a crystal, so its level may be deeper.", "HSE06 often makes so wide a gap too narrow, by a few tenths of an eV or, in the widest, by over 2 eV, so levels may lie further from one edge or both than is given, and one just inside the true gap may be missed."], "on_the_method": {"known_error": "Twenty donors' levels were 0.13 eV from measured ones on average, but the eight deeper than 0.1 eV were 0.3 off and the worst 1.2."}}, "run_times": {"this_property": ["Our DFT code, r²SCAN single point, 2 runs (8 atoms): 5 s (49 k-points) and 12 s (196 k-points) on 4 vCPUs (AMD EPYC).", "Our DFT code, r²SCAN single point with band energies, 2 runs (8 atoms, 49 k-points): 9 s (bands at 9 k-points) and 11 s (bands at 41 k-points) on 4 vCPUs (AMD EPYC).", "Our DFT code, HSE06 single point with band energies (8 atoms, 49 k-points, bands at 1 k-point): 26 s on 16 vCPUs (AMD EPYC).", "Our DFT code, r²SCAN single point with band energies (8 atoms, 100 k-points, bands at 4 k-points): 16 s on 4 vCPUs (Intel Xeon).", "Our DFT code, r²SCAN DFPT Γ-point phonons, permittivity and Born charges with their ground state (8 atoms, 49 k-points, further k-points of its own for the field's response): 14 s on 16 vCPUs (AMD EPYC).", "pydefect, finite-size charge corrections, 16 runs: 2 to 4 s each on 4 vCPUs, summing to 41 s.", "Its runs, timed or not, include those on the perfect crystal, and the semilocal search for the defect's structures."]}}